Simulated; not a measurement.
{"formula": "Y4Al2O9", "space_group": "P2_1/c", "property": "pair of antisites", "of": {"defect": "Al and Y on each other's sites", "charge": 0}, "method": {"name": "r²SCAN supercell, relaxed in a fixed cell", "program": "dft", "known_error": "It wasn't checked against measurement; in seven tests a larger cell changed it by up to 0.34 eV, and may change it by more where the two atoms aren't neighbours or leave their sites."}, "notes": ["Two nearby atoms of unlike elements, from among Al and Y, were exchanged in a supercell of 120 atoms that repeats every 11.2 Å, and all atoms were relaxed in the fixed cell.", "Only the neutral defect was calculated, though in a crystal with a gap a charged one may cost less.", "An element's sites are numbered in the order in which the structure lists them.", "The remaining notes are on the crystal's structure and ground state.", "The gap in r²SCAN is typically 20 to 30% too narrow, by our tests."], "structure": {"cell": {"a": 7.347, "b": 10.415, "c": 11.135, "beta": 108.35}, "sites": [["Y", "4e", 0.0852, 0.117, 0.4117], ["Y", "4e", 0.2321, 0.6118, 0.7131], ["Y", "4e", 0.2764, 0.0941, 0.8051], ["Y", "4e", 0.4092, 0.6326, 0.0587], ["Al", "4e", 0.0883, 0.6801, 0.3842], ["Al", "4e", 0.4551, 0.1748, 0.1243], ["O", "4e", 0.0258, 0.5244, 0.3293], ["O", "4e", 0.0332, 0.2286, 0.7477], ["O", "4e", 0.1134, 0.7366, 0.5366], ["O", "4e", 0.1891, 0.0033, 0.6064], ["O", "4e", 0.3185, 0.7228, 0.3824], ["O", "4e", 0.3218, 0.2366, 0.9779], ["O", "4e", 0.3334, 0.0002, 0.3911], ["O", "4e", 0.4329, 0.0104, 0.1414], ["O", "4e", 0.4759, 0.2418, 0.7659]], "relaxed_in": "r²SCAN", "starting_structure": "a calculated one from the Materials Project"}, "values": {"energy_to_exchange_two_nearby_atoms_eV": 2.7}, "ground_state": {"method": "r²SCAN", "program": "dft", "energy_above_hull_meV_per_atom": 22, "magnetic_order": "none"}, "notes_on_the_results": {"notes": ["The cheapest pair is Al1–Y2 (3.55 Å), whose exchange takes 2.70 eV.", "The mean distance to the atoms that were nearest to each site goes from 1.75 to 2.17 Å with Y on Al1's site (4 O, which end at 2.09 to 2.24 Å) and from 2.30 to 2.08 Å with Al on Y2's site (5 O, which end at 1.80 to 3.14 Å). The distances that shorten by 0.4 Å or more, to under 3.6 Å, are 1 O–Y from 3.83 to 2.38 Å, 4 Al–O from 2.27 to 1.82 Å, 1 Al–Y from 3.96 to 3.34 Å, 1 O–Y from 4.13 to 3.15 Å, 1 Al–Al from 3.69 to 3.23 Å, 1 Al–Al from 3.79 to 3.36 Å and 10 more, which may include new bonds. Besides, 1 Y and 2 O move by 0.7 to 0.9 Å.", "The crystal's gap in r²SCAN is 5.15 eV, and the swap leaves no level deep in it, and no free electrons or holes. Its filled levels lie up to about 0.2 eV above the valence band.", "A learned potential (PET-OMat) gave DFT its first guesses. It also pushed the atoms around this pair to look for other minima, and the lowest that it reached in that way led DFT to a higher form. Also relaxed: Al1–Y2 (3.55 Å) from a pushed guess, 0.05 eV higher; Al2–Y4 (3.38 Å) from its first guess, 0.28 eV higher; Al1–Y3 (3.41 Å), 0.40 eV higher; Al1–Y1 (3.62 Å) from a pushed guess, 0.42 eV higher; Al1–Y3 (3.69 Å), 0.42 eV higher; Al2–Y4 (3.38 Å) from a pushed guess, 0.50 eV higher; Al1–Y1 (3.62 Å) from its first guess, 0.68 eV higher; Al2–Y3 (3.64 Å) from its first guess, 0.68 eV higher; Al2–Y3 (3.64 Å) from a pushed guess, 0.74 eV higher; Al2–Y3 (3.48 Å), 0.80 eV higher; Al2–Y3 (3.37 Å), 0.86 eV higher; Al1–Y1 (3.20 Å), 0.89 eV higher; and 2 more. Further pairs were relaxed only with that potential, which puts Al1–Y2 (3.27 Å), Al2–Y1 (3.69 Å), Al2–Y2 (3.30 Å) and Al2–Y4 (3.23 Å) higher, though it can misrank them."]}, "run_times": {"this_property": ["The learned potential PET-OMat, relaxations of a supercell with an antisite pair (120 atoms, 15 defect positions): 2.8 min on 16 vCPUs (AMD EPYC).", "r²SCAN relaxation in a fixed cell, 16 runs (120 atoms, 5 k-points): from 45 s (6 steps) to 89 s (8 steps) on 16 vCPUs (AMD EPYC), summing to 15 min.", "r²SCAN single point, 34 runs: from 11 s (60 atoms, 10 k-points) to 82 s (120 atoms, 5 k-points, spin-polarised) on 16 vCPUs (AMD EPYC), summing to 35 min.", "Together these used 14 vCPU-hours.", "Its runs, timed or not, include those on the perfect crystal."]}}